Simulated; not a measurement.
{"material": "amorphous Al₀.₉Ba₀.₁O₁.₄₅ on monolayer MoSe₂", "family": "amorphous insulators on monolayer channels", "design": {"channel": "MoSe2", "host": "Al", "guest": "Ba", "share": 0.1, "nitrogen": 0}, "what": "one periodic stack of amorphous Al₀.₉Ba₀.₁O₁.₄₅ and monolayer MoSe₂, with two interfaces", "formula": "Al52Ba6Mo12H8O88Se24", "method": "A stack is periodic, with one perfect trigonal prismatic sheet of 12 formula units between the two faces of a film of the insulator. The film was melted and quenched alone by the learned potential PET-MAD, with every mass set to 25 u, and four hydrogens on each face, which extra anions balance (two H₂O in an oxide). Restraints kept it within 21 Å, the anions apart, and each hydrogen on an anion near its face. That potential, with D3's dispersion, laid the sheet on the film and set the stack's height. Then r²SCAN+rVV10 relaxed its atoms for up to about eight steps at Γ, and r²SCAN at one other k-point lined up the sheet and the film's middle by the potentials at their atoms. The insulator's edges are medians over 6 cells of the glass alone, which PET-MAD quenched and r²SCAN relaxed. They are from PBE0 with 1/ε∞ of exact exchange, in one snapshot of PET-MAD's zero-point and 300 K vibrations. The sheet is cut from the 2H crystal, as r²SCAN+rVV10 relaxes that. Its edges are the free sheet's in HSE06, each moved as spin–orbit coupling moves r²SCAN's. The code is our DFT code, but for the crystal, the spin–orbit shifts and the glass's ε∞, which are VASP's.", "check_against_measurements": {"summary": "This method failed its check, against 20 barriers for holes by photoemission on MoS₂ and WS₂ of one or more layers. A change of insulator was 1.31 eV off (root mean square), where 0.5 was allowed and predicting no change gives 1.28. The values were 1.0 eV off, and the worst, one each of TiO₂ and ZnO, 2.5 eV. Three changes of channel on silica were 0.95 eV off, against 0.57. Six conduction edges by internal photoemission were from 0.4 eV too low to 1.4 eV too high. These figures are from before hydrogen was tethered to the anions in the melt. The channel's gap, which the barrier for electrons subtracts, is unchecked, as are the density, the permittivity and the bonds.", "properties": {}}, "caveats": ["The barriers rest on the dipoles of the film's faces, which the potential and the assumed amount of hydrogen set, and the standard errors leave that out. The potential feels no long-range field, and nothing keeps a film unpolarised. So a stack's barriers are for the film's middle, between faces whose own can differ by 2 eV. An insulator that is grown on a sheet may meet it quite differently, and its screening of the sheet's gap isn't included.", "A stack has a gap if r²SCAN gives it over 0.3 eV at its one k-point. The others are averaged in, and the mean is unsound if they are the majority.", "By our own rule, a cell is partly crystallised if its cations' strongest Bragg peak is over half a perfect crystal's. Glassy ones have 0.15 to 0.4 of it, and some lie between.", "The hybrid's gaps of these glasses can miss those of real films by about 2 eV either way. Silica's is 9.9 eV against a measured 8.9 (Afanas'ev and Stesmans, 2000).", "The quick quench leaves defects in some films, such as molecules of water, or silicon with under four anions."], "this_stack": {"electron_barrier_ev": 2.198, "hole_barrier_ev": 3.183, "r2scan_gap_at_one_k_point_ev": 1.967}, "mean_of_all_stacks": {"electron_barrier_ev": 2.26, "hole_barrier_ev": 3.121, "percent_with_a_gap": 100.0}, "partly_crystallised": false, "strongest_bragg_peak_of_the_cations": 0.167, "closest_pair_across_without_hydrogen": {"atoms": "Se–O", "angstrom": 2.85}, "hydrogens_on_no_anion": 0, "oxygens_with_two_or_more_hydrogens": 0, "quench_ps": 13.8, "structure_from_learned_potential": {"lattice_angstrom": [[11.46, 0.0, 0.0], [-5.73, 9.924, 0.0], [0.0, 0.0, 26.659]], "sites_fractional": [["Mo", 0.1505, 0.6571, 0.0639], ["Se", 0.8163, 0.3249, 0.0023], ["Se", 0.8171, 0.3213, 0.1272], ["Mo", 0.3171, 0.9898, 0.0629], ["Se", 0.9822, 0.6542, 0.0023], ["Se", 0.9857, 0.6597, 0.1268], ["Mo", 0.1502, 0.157, 0.0627], ["Se", 0.8153, 0.821, 0.0011], ["Se", 0.8181, 0.826, 0.1252], ["Mo", 0.3178, 0.4904, 0.0642], ["Se", 0.9836, 0.158, 0.0005], ["Se", 0.9826, 0.1563, 0.1238], ["Mo", 0.4833, 0.8232, 0.0637], ["Se", 0.1521, 0.4908, 0.0018], ["Se", 0.1499, 0.4897, 0.1259], ["Mo", 0.482, 0.3219, 0.0651], ["Se", 0.1503, 0.9895, 0.0004], ["Se", 0.1494, 0.9903, 0.1239], ["Mo", 0.65, 0.6573, 0.065], ["Se", 0.3191, 0.3252, 0.0017], ["Se", 0.3141, 0.3211, 0.1262], ["Mo", 0.8158, 0.9901, 0.0625], ["Se", 0.4849, 0.6562, 0.0024], ["Se", 0.483, 0.6573, 0.1265], ["Mo", 0.6503, 0.1568, 0.0641], ["Se", 0.3167, 0.8223, 0.001], ["Se", 0.317, 0.8245, 0.1256], ["Mo", 0.8188, 0.4898, 0.0661], ["Se", 0.4842, 0.1584, 0.0018], ["Se", 0.4834, 0.1553, 0.1256], ["Mo", 0.9832, 0.8226, 0.0631], ["Se", 0.6511, 0.4883, 0.0059], ["Se", 0.6494, 0.49, 0.1275], ["Mo", 0.9829, 0.3239, 0.0634], ["Se", 0.6487, 0.9901, 0.0012], ["Se", 0.6507, 0.9895, 0.1254], ["O", 0.596, 0.6246, 0.7156], ["O", 0.999, 0.5575, 0.6258], ["Al", 0.0375, 0.2474, 0.7939], ["O", 0.2105, 0.251, 0.6545], ["O", 0.0717, 0.5794, 0.7685], ["O", 0.0155, 0.9647, 0.5229], ["O", 0.4828, 0.4045, 0.6335], ["O", 0.6455, 0.2524, 0.6318], ["Al", 0.9954, 0.8095, 0.5499], ["O", 0.8002, 0.0611, 0.3713], ["O", 0.8747, 0.2928, 0.4371], ["Al", 0.9854, 0.0188, 0.2517], ["Al", 0.1802, 0.1179, 0.5148], ["O", 0.9218, 0.8445, 0.2396], ["O", 0.4282, 0.558, 0.3204], ["Al", 0.0174, 0.5591, 0.7019], ["O", 0.3754, 0.3038, 0.2687], ["Al", 0.3121, 0.6997, 0.644], ["O", 0.1732, 0.4075, 0.4505], ["O", 0.2458, 0.792, 0.4826], ["O", 0.0923, 0.5998, 0.8703], ["O", 0.7173, 0.819, 0.5163], ["O", 0.8903, 0.8348, 0.4437], ["O", 0.8481, 0.0322, 0.2734], ["Al", 0.8275, 0.9942, 0.7343], ["Al", 0.2553, 0.3292, 0.4266], ["Al", 0.8645, 0.5974, 0.6311], ["O", 0.5674, 0.3124, 0.7271], ["O", 0.971, 0.336, 0.8213], ["O", 0.7129, 0.4856, 0.6663], ["Al", 0.6909, 0.4362, 0.3098], ["Al", 0.8686, 0.8824, 0.6397], ["O", 0.6865, 0.3075, 0.5098], ["O", 0.4222, 0.4339, 0.4441], ["O", 0.9003, 0.7635, 0.6063], ["O", 0.1574, 0.1629, 0.4545], ["O", 0.4259, 0.5897, 0.8893], ["O", 0.838, 0.4468, 0.3361], ["O", 0.6158, 0.7371, 0.2466], ["O", 0.0233, 0.0318, 0.632], ["Al", 0.4267, 0.1495, 0.7469], ["Al", 0.8563, 0.7706, 0.3808], ["Al", 0.0535, 0.1886, 0.6042], ["Al", 0.248, 0.1596, 0.2421], ["Al", 0.6129, 0.3735, 0.6032], ["O", 0.1345, 0.0507, 0.2909], ["O", 0.8797, 0.3785, 0.7022], ["O", 0.2987, 0.0391, 0.2277], ["O", 0.9578, 0.7038, 0.3665], ["O", 0.1623, 0.8614, 0.5662], ["Al", 0.4006, 0.3979, 0.3225], ["O", 0.1958, 0.2538, 0.7973], ["O", 0.3347, 0.0813, 0.364], ["O", 0.269, 0.1403, 0.7229], ["Al", 0.8582, 0.9795, 0.5237], ["O", 0.8944, 0.0629, 0.4655], ["Al", 0.7332, 0.7197, 0.47], ["Al", 0.7054, 0.3313, 0.6899], ["Al", 0.6101, 0.7701, 0.6898], ["Ba", 0.6351, 0.0372, 0.6019], ["O", 0.729, 0.573, 0.2746], ["Al", 0.1935, 0.101, 0.3523], ["Al", 0.9572, 0.2811, 0.6855], ["O", 0.5787, 0.5486, 0.814], ["Al", 0.4898, 0.2193, 0.379], ["O", 0.6478, 0.0818, 0.4555], ["O", 0.039, 0.9887, 0.3785], ["O", 0.123, 0.0374, 0.8594], ["O", 0.5166, 0.2618, 0.4447], ["O", 0.2998, 0.0945, 0.6213], ["Al", 0.1763, 0.0767, 0.6672], ["O", 0.9388, 0.6575, 0.6969], ["Al", 0.7675, 0.7338, 0.2679], ["Al", 0.3042, 0.9302, 0.5228], ["Al", 0.976, 0.4923, 0.823], ["O", 0.6201, 0.288, 0.2727], ["Al", 0.2347, 0.281, 0.7284], ["O", 0.4976, 0.0532, 0.7224], ["O", 0.7649, 0.4624, 0.4346], ["O", 0.5463, 0.3916, 0.3563], ["O", 0.929, 0.0557, 0.7897], ["Al", 0.5506, 0.4502, 0.6956], ["O", 0.7893, 0.8103, 0.3287], ["O", 0.3801, 0.3137, 0.8781], ["O", 0.4731, 0.2959, 0.5573], ["O", 0.2599, 0.5824, 0.5946], ["Ba", 0.7949, 0.2241, 0.3001], ["Al", 0.086, 0.6524, 0.488], ["O", 0.3006, 0.076, 0.5022], ["O", 0.8438, 0.1111, 0.6893], ["O", 0.9449, 0.6667, 0.5097], ["O", 0.3446, 0.5796, 0.7821], ["O", 0.3467, 0.8128, 0.7714], ["Al", 0.749, 0.9388, 0.3257], ["O", 0.8819, 0.8789, 0.7075], ["O", 0.2608, 0.2807, 0.3633], ["Al", 0.7474, 0.5989, 0.8363], ["Ba", 0.4181, 0.5325, 0.5309], ["O", 0.894, 0.0948, 0.5702], ["O", 0.3468, 0.857, 0.6234], ["Al", 0.8006, 0.1149, 0.431], ["O", 0.571, 0.8622, 0.326], ["Al", 0.9879, 0.9491, 0.8194], ["Ba", 0.2269, 0.8682, 0.842], ["O", 0.832, 0.7903, 0.8424], ["O", 0.1344, 0.9028, 0.6764], ["O", 0.63, 0.1993, 0.3763], ["Al", 0.0021, 0.0116, 0.4382], ["O", 0.0258, 0.3274, 0.6222], ["O", 0.0382, 0.5606, 0.4305], ["Al", 0.479, 0.7101, 0.2928], ["Al", 0.0315, 0.4153, 0.4599], ["O", 0.3699, 0.121, 0.809], ["Al", 0.4741, 0.5546, 0.7669], ["Al", 0.3405, 0.2619, 0.606], ["Ba", 0.1152, 0.8097, 0.2771], ["Al", 0.2734, 0.1857, 0.8382], ["Al", 0.6944, 0.2641, 0.4427], ["Al", 0.494, 0.1946, 0.5111], ["O", 0.4746, 0.0364, 0.5345], ["O", 0.6863, 0.6464, 0.4083], ["Al", 0.2414, 0.9195, 0.6257], ["O", 0.1044, 0.1428, 0.2119], ["Ba", 0.458, 0.9234, 0.4007], ["Al", 0.5898, 0.469, 0.4294], ["Al", 0.0809, 0.4883, 0.5901], ["O", 0.7628, 0.5044, 0.5763], ["Al", 0.4853, 0.4817, 0.874], ["O", 0.2033, 0.2378, 0.5611], ["Al", 0.0, 0.8184, 0.7201], ["O", 0.1939, 0.6143, 0.692], ["O", 0.6544, 0.5528, 0.4949], ["O", 0.4571, 0.7683, 0.6832], ["Al", 0.4876, 0.8998, 0.7332], ["O", 0.34, 0.7177, 0.2661], ["O", 0.0823, 0.2995, 0.7287], ["O", 0.0389, 0.8588, 0.7816], ["O", 0.0526, 0.497, 0.5221], ["Al", 0.9041, 0.5433, 0.3904], ["O", 0.7006, 0.8361, 0.6351], ["O", 0.6606, 0.5511, 0.8964], ["Al", 0.2474, 0.641, 0.7575], ["Al", 0.7681, 0.4916, 0.51], ["O", 0.649, 0.8938, 0.7401], ["O", 0.4005, 0.408, 0.7308], ["O", 0.8425, 0.5277, 0.8237], ["H", 0.3657, 0.0533, 0.203], ["H", 0.535, 0.2714, 0.2587], ["H", 0.2812, 0.6332, 0.2498], ["H", 0.6262, 0.794, 0.2183], ["H", 0.1212, 0.5565, 0.8941], ["H", 0.6887, 0.5215, 0.9255], ["H", 0.3756, 0.5975, 0.8616], ["H", 0.7728, 0.8047, 0.8641]]}, "structure_after_r2scan": {"lattice_angstrom": [[11.46, 0.0, 0.0], [-5.73, 9.924, 0.0], [0.0, 0.0, 26.659]], "sites_fractional": [["Mo", 0.1134, 0.563, 0.0631], ["Se", 0.7815, 0.2313, 0.0007], ["Se", 0.7805, 0.2291, 0.1257], ["Mo", 0.2794, 0.8959, 0.0628], ["Se", 0.9463, 0.5633, 0.0011], ["Se", 0.9476, 0.5638, 0.126], ["Mo", 0.1132, 0.0631, 0.0634], ["Se", 0.7808, 0.7304, 0.0013], ["Se", 0.7797, 0.7304, 0.1257], ["Mo", 0.2805, 0.3964, 0.0634], ["Se", 0.9473, 0.0636, 0.0005], ["Se", 0.9452, 0.0618, 0.125], ["Mo", 0.4465, 0.7293, 0.0629], ["Se", 0.1142, 0.3967, 0.0007], ["Se", 0.1136, 0.3963, 0.1257], ["Mo", 0.4468, 0.2298, 0.0624], ["Se", 0.1125, 0.8963, 0.0007], ["Se", 0.1134, 0.8964, 0.1259], ["Mo", 0.6136, 0.5633, 0.0637], ["Se", 0.2791, 0.2296, 0.0004], ["Se", 0.2818, 0.23, 0.1247], ["Mo", 0.7797, 0.8965, 0.0626], ["Se", 0.4472, 0.5621, 0.0012], ["Se", 0.4467, 0.5634, 0.1259], ["Mo", 0.6149, 0.0635, 0.0625], ["Se", 0.2798, 0.7291, 0.0004], ["Se", 0.2798, 0.7299, 0.1253], ["Mo", 0.7808, 0.3965, 0.0639], ["Se", 0.4466, 0.0626, 0.0001], ["Se", 0.4485, 0.0633, 0.1238], ["Mo", 0.9469, 0.7302, 0.0636], ["Se", 0.6147, 0.3966, 0.0017], ["Se", 0.6125, 0.3957, 0.1259], ["Mo", 0.9472, 0.2298, 0.0631], ["Se", 0.6129, 0.8957, 0.0001], ["Se", 0.6136, 0.8966, 0.125], ["O", 0.6068, 0.6452, 0.7165], ["O", 0.0076, 0.5772, 0.6258], ["Al", 0.0484, 0.2686, 0.795], ["O", 0.2216, 0.2722, 0.6555], ["O", 0.08, 0.5979, 0.7688], ["O", 0.024, 0.9857, 0.5243], ["O", 0.4919, 0.4244, 0.6346], ["O", 0.6538, 0.2728, 0.6324], ["Al", 0.0055, 0.8314, 0.5509], ["O", 0.7964, 0.0725, 0.3738], ["O", 0.881, 0.3148, 0.4356], ["Al", 0.9875, 0.0457, 0.2507], ["Al", 0.1885, 0.1381, 0.5148], ["O", 0.923, 0.8722, 0.2365], ["O", 0.4342, 0.5787, 0.318], ["Al", 0.0267, 0.5791, 0.7024], ["O", 0.3813, 0.3243, 0.2678], ["Al", 0.3214, 0.7184, 0.6447], ["O", 0.1783, 0.4271, 0.4479], ["O", 0.2537, 0.8137, 0.483], ["O", 0.1104, 0.622, 0.87], ["O", 0.7251, 0.8432, 0.5151], ["O", 0.9008, 0.8617, 0.4432], ["O", 0.8503, 0.0562, 0.2745], ["Al", 0.8376, 0.015, 0.7357], ["Al", 0.2645, 0.3513, 0.4261], ["Al", 0.874, 0.6181, 0.6315], ["O", 0.5773, 0.333, 0.7281], ["O", 0.9812, 0.3563, 0.8228], ["O", 0.7227, 0.5055, 0.667], ["Al", 0.699, 0.4619, 0.3084], ["Al", 0.8788, 0.904, 0.6406], ["O", 0.6954, 0.3324, 0.5093], ["O", 0.4315, 0.4572, 0.4438], ["O", 0.9096, 0.7844, 0.6071], ["O", 0.1671, 0.1844, 0.4543], ["O", 0.4476, 0.6248, 0.8897], ["O", 0.8435, 0.4709, 0.3361], ["O", 0.6194, 0.7589, 0.245], ["O", 0.0338, 0.053, 0.6336], ["Al", 0.4366, 0.1709, 0.7486], ["Al", 0.8689, 0.8007, 0.3796], ["Al", 0.0629, 0.2082, 0.605], ["Al", 0.2508, 0.184, 0.2401], ["Al", 0.6219, 0.3948, 0.6039], ["O", 0.1375, 0.0729, 0.2891], ["O", 0.8889, 0.3983, 0.7026], ["O", 0.2956, 0.0601, 0.224], ["O", 0.9663, 0.7291, 0.3657], ["O", 0.1724, 0.8833, 0.5673], ["Al", 0.4063, 0.4191, 0.3212], ["O", 0.2063, 0.2751, 0.7983], ["O", 0.3414, 0.105, 0.3627], ["O", 0.2794, 0.1612, 0.7242], ["Al", 0.8679, 0.002, 0.524], ["O", 0.9055, 0.0899, 0.4667], ["Al", 0.7437, 0.7444, 0.4693], ["Al", 0.7142, 0.3507, 0.6906], ["Al", 0.6204, 0.7907, 0.6909], ["Ba", 0.6419, 0.0561, 0.6042], ["O", 0.7399, 0.5991, 0.2729], ["Al", 0.1993, 0.1223, 0.3503], ["Al", 0.9676, 0.3015, 0.6864], ["O", 0.5908, 0.572, 0.8158], ["Al", 0.4961, 0.2426, 0.3785], ["O", 0.6547, 0.1076, 0.4565], ["O", 0.0425, 0.0135, 0.3765], ["O", 0.1336, 0.0592, 0.8609], ["O", 0.5236, 0.2828, 0.4445], ["O", 0.3096, 0.1147, 0.6224], ["Al", 0.1865, 0.0972, 0.6686], ["O", 0.9486, 0.678, 0.6974], ["Al", 0.7719, 0.7582, 0.2659], ["Al", 0.3135, 0.9518, 0.5234], ["Al", 0.9882, 0.5139, 0.8244], ["O", 0.6265, 0.3122, 0.2723], ["Al", 0.2455, 0.3024, 0.7295], ["O", 0.5068, 0.0734, 0.7244], ["O", 0.7707, 0.4858, 0.4338], ["O", 0.5536, 0.4153, 0.3555], ["O", 0.9392, 0.0762, 0.7911], ["Al", 0.5611, 0.4708, 0.6966], ["O", 0.7946, 0.8322, 0.3274], ["O", 0.3859, 0.3396, 0.8802], ["O", 0.4819, 0.3176, 0.5577], ["O", 0.2687, 0.6017, 0.595], ["Ba", 0.7994, 0.2461, 0.3023], ["Al", 0.0941, 0.6735, 0.4883], ["O", 0.3098, 0.0971, 0.5024], ["O", 0.8544, 0.1314, 0.6904], ["O", 0.9535, 0.6885, 0.5103], ["O", 0.3555, 0.6004, 0.7831], ["O", 0.354, 0.8316, 0.7714], ["Al", 0.7501, 0.958, 0.3255], ["O", 0.8913, 0.8993, 0.7086], ["O", 0.2675, 0.3024, 0.3624], ["Al", 0.7577, 0.6194, 0.8395], ["Ba", 0.4306, 0.5493, 0.5327], ["O", 0.9024, 0.1139, 0.5718], ["O", 0.3564, 0.8765, 0.6246], ["Al", 0.806, 0.1362, 0.4325], ["O", 0.5722, 0.8807, 0.3248], ["Al", 0.9981, 0.9695, 0.8213], ["Ba", 0.2394, 0.8911, 0.8429], ["O", 0.8432, 0.8108, 0.8454], ["O", 0.1444, 0.923, 0.6779], ["O", 0.6351, 0.2207, 0.3761], ["Al", 0.0102, 0.0382, 0.4367], ["O", 0.0361, 0.3476, 0.6229], ["O", 0.0435, 0.5823, 0.4306], ["Al", 0.482, 0.7305, 0.2903], ["Al", 0.0381, 0.4364, 0.459], ["O", 0.3817, 0.1464, 0.8109], ["Al", 0.4854, 0.5756, 0.7681], ["Al", 0.3495, 0.2816, 0.607], ["Ba", 0.1135, 0.8314, 0.2707], ["Al", 0.2831, 0.2089, 0.8402], ["Al", 0.7012, 0.2881, 0.4422], ["Al", 0.5033, 0.216, 0.5113], ["O", 0.4836, 0.0583, 0.5358], ["O", 0.6966, 0.672, 0.4078], ["Al", 0.2515, 0.9399, 0.6271], ["O", 0.107, 0.174, 0.2122], ["Ba", 0.4696, 0.9508, 0.4002], ["Al", 0.5999, 0.4944, 0.4285], ["Al", 0.0894, 0.5079, 0.5901], ["O", 0.7699, 0.5269, 0.5766], ["Al", 0.4958, 0.5068, 0.8757], ["O", 0.212, 0.2576, 0.5616], ["Al", 0.0092, 0.838, 0.7215], ["O", 0.2029, 0.6331, 0.6925], ["O", 0.6642, 0.5776, 0.4944], ["O", 0.467, 0.7878, 0.6839], ["Al", 0.4963, 0.9192, 0.734], ["O", 0.346, 0.7397, 0.2621], ["O", 0.0929, 0.3208, 0.7297], ["O", 0.0483, 0.8795, 0.783], ["O", 0.0612, 0.517, 0.5219], ["Al", 0.9111, 0.5683, 0.3899], ["O", 0.7106, 0.8566, 0.6361], ["O", 0.6676, 0.5636, 0.8993], ["Al", 0.256, 0.6593, 0.7583], ["Al", 0.7764, 0.5155, 0.5103], ["O", 0.6585, 0.9144, 0.741], ["O", 0.4119, 0.4288, 0.7323], ["O", 0.8556, 0.5508, 0.8273], ["H", 0.375, 0.0786, 0.2055], ["H", 0.5414, 0.2966, 0.2584], ["H", 0.2947, 0.6644, 0.2401], ["H", 0.6295, 0.8155, 0.2165], ["H", 0.1476, 0.5799, 0.8907], ["H", 0.686, 0.5136, 0.9241], ["H", 0.4024, 0.6378, 0.8614], ["H", 0.7831, 0.8278, 0.8656]]}, "definitions": "The barrier for holes is the channel's valence edge less the insulator's, and that for electrons is the insulator's conduction edge less the channel's. By our own rule, the glass's valence edge passes over one filled level for every 20 anions, which in oxides usually puts it 0.2 to 0.7 eV under the highest, and with nitrogen can put it further. Its conduction edge passes over up to as many empty levels that are spread over fewer than ten atoms.", "run_times": ["r²SCAN and HSE06 on the channel in our DFT code, 2 runs (3 to 12 atoms): 10 to 58 s each on 16 vCPUs (AMD EPYC).", "melt, quench and vibrations of the glass with PET-MAD, 6 runs (120 atoms): 1,122 to 2,583 s each on 4 vCPUs (AMD EPYC, Intel Xeon).", "r²SCAN relaxation of the glass in our DFT code, 6 runs (120 atoms): 113 to 193 s each on 16 vCPUs (AMD EPYC, Intel Xeon).", "levels of the glass in our DFT code, once with HSE06 and twice with dielectric-dependent PBE0, 6 runs (120 atoms): 149 to 321 s each on 16 vCPUs (AMD EPYC, Intel Xeon).", "melt and quench of the film with PET-MAD, 16 runs (154 atoms): 941 to 3,355 s each on 4 vCPUs (AMD EPYC, Intel Xeon).", "relaxation of the sheet on the film with PET-MAD and D3, 16 runs (190 atoms): 416 to 954 s each on 4 vCPUs (AMD EPYC, Intel Xeon).", "r²SCAN+rVV10 relaxation of the stack in our DFT code, 16 runs (190 atoms): 68 to 245 s each on 16 vCPUs (AMD EPYC, Intel Xeon)."]}